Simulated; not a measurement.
{"film": "amorphous Sn–Zn oxide (Sn:Zn = 1:2)", "defect": "an oxygen vacancy", "series": "Oxygen vacancies in amorphous Sn–Zn oxide (Sn:Zn = 1:2), from site to site", "method": "Plane-wave PAW DFT in our DFT code, at the one k-point (¼, ¼, ¼) and at the film's own fixed lattice. r²SCAN found the structures, with the middle of a smooth cutoff at 330 eV in the searches and then at 540 eV. HSE06, DD-PBE0 and HISS are single points at those structures, at 510 eV. DD-PBE0 has 1/ε∞ = 0.269 of exact exchange, by the film's calculated ε∞, and HISS is a double range-separated hybrid. An even number of electrons was relaxed without spin, and then tested for a lower magnetic state in r²SCAN, but in the hybrids only at saddles with a narrow gap. \"HSE06, relaxed\" is no single point, but has each structure converged again in HSE06. At each charge DFT relaxed starting structures about the site, and for a full shell that stayed there a learned potential proposed more. The lowest form at the site was taken, which needn't be the lowest in the cell. Where hops were searched, it then settled, step by step, into any lower minimum that it reaches with its electrons kept, either over less than 0.2 eV or, if that minimum is no hop away, by a way no higher than its lowest hop. Values are for the settled form unless they say otherwise. A vacancy lies at that O site of the perfect film which is left over when all O are matched to those by the least movement, so it can move while trapped electrons stay on some of the same metals. An ionised one often settles at another site, and its main level then includes that move. Annealing, which wasn't done, would let an ionised one find lower sites and the glass close up further about it, and so raise its levels. Where no other start held two electrons, some moved metals or an O by 1 to 3 Å to make room for them, and how fast such a form arises is unknown. A formation energy has the Fermi level at the conduction edge, counts O from ½O₂ and H from ½H₂ at rest, and has Kumagai and Oba's correction for a charge's images. A level (q/q′) is the Fermi level at which those charges tie. Levels are counted from the same method's conduction edge in the perfect cell, with its atoms at rest, so a negative one is in the gap and a positive one in the band. That edge is at Γ, from a 2×2×2 mesh. Electrons that spread over more than a quarter of the atoms are the band's, and give no value. Atoms' shares and charges, lengths and harmonic wavenumbers are r²SCAN's. A free energy adds the ideal gas and three modes for each atom that comes or goes, and no other change in the film's vibrations or edges. To see whether the glass itself had relaxed, each full shell's form was undone, with any missing O put back in the best of up to 25 holes. A form one hop away wasn't, and may include such a gain. It's the end of one of the lowest few hops, and others may end lower. A metal counts as bonded to O and to H within 2.6 and 2.35 Å for Sn and 2.5 and 2.25 Å for Zn. A bond to O is broken or made if it passes that by 0.15 Å on both sides. Coordinates are in Å from the O, the vacant site, the H or the middle of two H.", "film's_making": "The film is modelled by 6 cubic and periodic cells of 154 atoms, with no surface and no hydrogen of their own. They're fully oxidised (Sn at +4, Zn at +2), so no cation dopes them, and they have no carriers. A learned potential cooled each from a melt, at 30 K/ps from 1,900 to 700 K, at no pressure. Its cations began mixed at random, and cells so small can't show whether they would separate. 1 more of this film's cells was dropped for beginning to crystallise. r²SCAN relaxed the cells to zero pressure, though a cube keeps a shear stress, mostly of 1 to 2 GPa, and aged them: it put a vacancy (neutral, and +2) or a proton at each O, or a hydride beside each metal atom, relaxed, undid that and relaxed again, and kept forms that were over 0.04 eV lower with no O–O or metal–metal bond. A wider search can still find lower ones. A sputtered or ALD film isn't made so, and its structure may differ.", "known_errors": "A random sample of defects was repeated, across some tens of amorphous oxides of In or Sn with various other cations. At the same structures, 34 r²SCAN levels differed in VASP by 0.03 eV, and 70 formation energies by 0.05 (root mean squares; 2 and 4% of the gap). From each method's conduction edge, 136 levels lay on average 0.53 eV higher in r²SCAN than in the RPA with G₀W₀'s edge, and 0.38 higher in HSE06 (20 and 14% of G₀W₀'s gap). DD-PBE0's and HISS's differed from the RPA's by 2 and 4% of it (root mean squares), though their gaps are 19 and 23% wider. None of those was a one-electron level, or that of a hydroxyl's own search. The following tests are of the same methods in amorphous In–Ga–Zn oxides, and not in this film. At 34 sites r²SCAN's search was repeated with twice the effort and another seed. Of their 60 forms, 49 kept their energy within 0.05 eV. Seven came out lower, by up to 0.4 eV (about 30% of r²SCAN's gap), and four higher, by up to 0.75. Forms in five compositions were relaxed again in cells eight times as large, in r²SCAN at the lower cutoff and with no new search. Some bare vacancies then gave their electrons to the band, and fell by 0.4 to 1.5 eV (30% of r²SCAN's gap or more), so the small cell can hold forms that a film wouldn't. They were all three neutral ones whose filled level lay within 0.3 eV of the conduction edge, three of 13 from there to 0.7, and seven of nine at +1 within 0.6, but none of 13 deeper forms. With electrons kept at the defect, 39 levels moved by 0.05 eV (root mean square; 4% of that gap), and 81 formation energies by 0.06, but 20 others, in which more than five atoms move over 0.5 Å, by 0.18 (15%). Where the ionised vacancy barely stays at its site, how far it settles depends on the search. ", "lab_check": "Nothing that this method gives for defects in this film has been checked against measurements. Against six measured amorphous oxides with Sn or Mg, HSE06's gaps were on average 31% too narrow, and HISS's and DD-PBE0's 12 and 15% off (root mean squares). What follows is of the same method in oxides of In, Ga and Zn alone. We found no measured thermodynamic level or formation energy of this defect in an amorphous film, so those and their trends with composition are unchecked. In crystalline ZnO, each method makes the vacancy deep, with no stable +1 charge, as is observed. Its filled level's depth there was 32% (1.0 eV) less than its absorption peak's energy in HSE06, which misses our bar of 0.8 eV, and 9 to 11% less in DD-PBE0 and HISS. With no bar set, 53 neutral vacancies' filled levels in amorphous InGaZnO₄ were compared with the mean optical depths of states in two sorts of transistor, which were put down to vacancies only by comparison with DFT. On average HSE06's were 17 and 31% too shallow, DD-PBE0's 36 and 13% too deep, and HISS's within 15%. HSE06's gap of amorphous InGaZnO₄ is 21% under measured ones, and DD-PBE0's and HISS's are 8 to 9% over.", "cell": {"atoms": "Sn22 Zn44 O88", "side_Å": 12.43, "film's_density_g/cm³": 5.98}, "site": "cell 3, site 112 (SnZn2), an O that was chosen at random, apart from its cell's others", "that_O_in_the_perfect_film": {"its_metals_(and_how_many_O_each_has)": "Zn at 1.87 Å (4 O), Zn at 1.93 Å (4 O), Sn at 1.98 Å (6 O)", "Bader_charge_e": -1.29, "electron's_potential_energy_over_the_mean_at_O_eV": -0.03, "atoms_within_3.5_Å_xyz": "O 0.00 0.00 0.00; Zn -1.21 -0.49 1.35; Zn -0.54 1.56 -1.00; Sn 0.88 -1.13 -1.37; O 0.67 0.84 -2.48; O 2.69 -0.10 -1.03; Zn 2.72 0.52 0.86; O -1.18 1.45 2.25; O 1.06 -2.77 -0.19; O -0.65 -1.37 -2.68; O 1.70 1.68 2.05; O -3.10 -0.36 0.85; O -0.78 -1.94 2.47; O -0.45 3.21 -0.09; O -2.14 1.31 -2.13; Zn -0.38 -3.27 1.06; Zn -3.31 0.44 -0.90; Sn 0.24 2.96 1.84"}, "cell's_gap_eV": {"r²SCAN": 1.36, "HSE06": 2.47, "DD-PBE0": 3.35, "HISS": 3.37, "HSE06, relaxed": 2.56}, "calculated_static_permittivity_in_the_correction": 14.5, "charges": [{"charge": "+2", "starting_structures": "29, of which 9 went to another place or bonding", "film's_change": {"furthest_move": "Zn by 1.75 Å", "move_over_0.5_Å": "3 Zn and 1 O", "bonds_broken": "4 Zn–O", "bonds_made": "5 Zn–O"}, "atoms_within_3.5_Å_xyz": "Sn 0.93 -1.16 -1.49; O 0.63 0.79 -2.30; O -0.47 -1.68 2.07; O 2.62 -0.10 -0.96; Zn -0.65 2.24 -1.69; O -1.17 1.54 2.18; O 1.10 -2.70 -0.27; Zn 2.81 0.53 0.92; O -0.71 -1.35 -2.61; O 1.67 1.67 2.01; O -0.44 3.29 -0.18; O -2.26 1.21 -2.16; Zn -0.33 -3.23 0.99; O -3.24 -0.47 0.92; Zn -3.33 0.52 -0.77; Sn 0.22 2.98 1.76", "formation_energy_eV": {"r²SCAN": 4.07, "HSE06": 4.29, "DD-PBE0": 5.07, "HISS": 5.33, "HSE06, relaxed": 4.37}, "of_which_the_images'_correction_in_r²SCAN_eV": 0.3, "a_lower_form_one_hop_away": {"hop": "the vacancy moves", "barrier_in_r²SCAN_eV": 0.49, "formation_energy_eV": {"r²SCAN": 3.6, "HSE06": 3.8, "DD-PBE0": 4.6, "HISS": 4.9, "HSE06, relaxed": 3.88}}}, {"charge": "+1", "starting_structures": "3", "trapped_electrons": {"of_the_highest_filled_level": "Sn with 5 O has 30% (and gains 0.55 e), Zn with 3 O has 8% (and gains 0.09 e)", "closest_of_those_metals": "Sn–Zn at 3.09 Å, against 3.06 in the perfect film"}, "film's_change": {"furthest_move": "Zn by 1.73 Å", "move_over_0.5_Å": "3 Zn and 1 O", "bonds_broken": "3 Zn–O", "bonds_made": "5 Zn–O"}, "trapped_electrons'_Kohn–Sham_level_eV": {"r²SCAN": -0.69, "HSE06": -1.32, "DD-PBE0": -2.14, "HISS": -1.96, "HSE06, relaxed": -1.32}, "formation_energy_eV": {"r²SCAN": 4.01, "HSE06": 4.03, "DD-PBE0": 4.44, "HISS": 4.68, "HSE06, relaxed": 4.08}, "of_which_the_images'_correction_in_r²SCAN_eV": 0.07}, {"charge": "0", "starting_structures": "32", "trapped_electrons": {"in_a_bond_or_lone_pair_whose_level_is_mixed_with_r²SCAN's_highest_valence_state,_or_lies_under_it": "Sn with 5 O (and gains 0.60 e), Zn with 3 O (and gains 0.42 e)", "closest_of_those_metals": "Sn–Zn at 2.78 Å, against 3.49 in the perfect film"}, "film's_change": {"furthest_move": "Zn by 0.57 Å", "move_over_0.5_Å": "2 Zn", "bonds_broken": "1 Zn–O", "bonds_made": "1 Zn–O"}, "atoms_within_3.5_Å_xyz": "Zn -0.89 -0.35 0.89; Sn 0.76 -1.08 -1.22; Zn -0.55 1.45 -0.93; O 0.65 0.89 -2.44; O -1.08 1.38 2.13; O 2.62 -0.09 -0.98; O -0.64 -1.75 2.18; Zn 2.83 0.55 0.87; O 1.10 -2.80 -0.17; O -2.90 -0.37 0.76; O -0.68 -1.35 -2.70; O 1.74 1.68 2.03; O -0.41 3.14 -0.09; O -2.10 1.32 -2.10; Zn -0.37 -3.31 0.99; Zn -3.33 0.42 -0.96", "trapped_electrons'_Kohn–Sham_level_eV": {"HSE06": -2.12, "DD-PBE0": -2.95, "HISS": -2.81, "HSE06, relaxed": -2.13}, "formation_energy_eV": {"r²SCAN": 3.19, "HSE06": 3.0, "DD-PBE0": 3.04, "HISS": 3.38, "HSE06, relaxed": 2.99}, "a_lower_form_one_hop_away": {"hop": "the vacancy moves", "barrier_in_r²SCAN_eV": 1.64, "formation_energy_eV": {"r²SCAN": 3.13, "HSE06": 2.84, "DD-PBE0": 2.89, "HISS": 3.24, "HSE06, relaxed": 2.79}}}], "level_(+2/0)_from_the_conduction_edge_eV": {"r²SCAN": -0.44, "HSE06": -0.65, "DD-PBE0": -1.02, "HISS": -0.98, "HSE06, relaxed": -0.69}, "that_level_with_the_lower_forms_one_hop_away_eV": {"r²SCAN": -0.23, "HSE06": -0.48, "DD-PBE0": -0.85, "HISS": -0.83, "HSE06, relaxed": -0.54}, "stable_charge_at_the_conduction_edge,_before_any_hop": {"r²SCAN": "0", "HSE06": "0", "DD-PBE0": "0", "HISS": "0", "HSE06, relaxed": "0"}, "those_methods_agree_on_it": true, "levels_with_every_charge_at_the_chosen_site_eV": {"(+2/+1)": {"r²SCAN": -0.05, "HSE06": -0.26, "DD-PBE0": -0.63, "HISS": -0.65, "HSE06, relaxed": -0.29}, "(+1/0)": {"r²SCAN": -0.82, "HSE06": -1.04, "DD-PBE0": -1.4, "HISS": -1.31, "HSE06, relaxed": -1.09}}, "correlation_energy_U_there,_the_second_electron's_level_less_the_first's_eV": {"r²SCAN": -0.77, "HSE06": -0.78, "DD-PBE0": -0.77, "HISS": -0.65, "HSE06, relaxed": -0.8}, "note_on_the_runs": "A run of rough relaxations has up to four, with the time of all and the steps of the longest.", "run_times": ["rough r²SCAN relaxations of a search, in our DFT code, 29 runs (153 to 154 atoms): 77 to 1,171 s each on 4 vCPUs (AMD EPYC, Intel Xeon).", "relaxations with a learned potential, and not DFT, 2 runs (153 atoms): 6 s each on one shared H100.", "r²SCAN relaxation and single point, in our DFT code, 4 runs (153 to 154 atoms): 145 to 2,037 s each on 8 vCPUs (AMD EPYC, Intel Xeon).", "single points in HSE06, DD-PBE0, HISS, with the search for lower states, in our DFT code, 4 runs (153 to 154 atoms): 38 to 199 s each on one H100.", "HSE06 relaxation and single point, in our DFT code, 4 runs (153 to 154 atoms): 21 to 72 s each on one H100.", "the molecule O₂ in each method, in our DFT code (2 atoms): 188 s on 8 vCPUs (Intel Xeon).", "r²SCAN force constants by finite differences, in our DFT code (154 atoms): 183 s on 8 vCPUs (AMD EPYC).", "single points in r²SCAN, HSE06, DD-PBE0, HISS, with the search for lower states, in our DFT code (154 atoms): 2,688 s on 32 vCPUs (Intel Xeon).", "single points in HSE06, with the search for lower states, in our DFT code (154 atoms): 1,592 s on 32 vCPUs (Intel Xeon)."]}